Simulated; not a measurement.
{"formula": "Rb3Cr2Cl7", "space_group": "I4/mmm", "property": "Bader charges", "method": {"name": "r²SCAN+U+rVV10 (U = 1 eV on Cr), with Bader's analysis of the density", "program": "our DFT code", "known_error": "In our tests on over 100 crystals, our DFT code's and VASP's mean charges of an element differed by 0.01 e in the median, and by about 0.3 e at most, in perchlorates, where our DFT code's match a calculation with all the electrons."}, "notes": ["A Bader charge is not an oxidation state: in a salt it's usually smaller, and in an alloy it also counts how the atoms share the space.", "Our own script averages the atoms' charges, and gives any maximum of the density on a bond between two like atoms of a non-metal or metalloid to those atoms.", "Electrons between the atoms, as in an electride, count as an atom's unless the density has a maximum there.", "The remaining notes are on the crystal's structure and ground state.", "r²SCAN+U+rVV10 can choose the wrong magnetic order, or give one to a crystal that really has none."], "caution": "The crystal's structure or ground state is in some doubt; see the notes after the results.", "values": {"mean_charges_e": {"Rb": 0.87, "Cr": 1.38, "Cl": -0.77}, "mean_basin_volumes_Å3": {"Rb": 27.2, "Cr": 10.9, "Cl": 29.8}}, "structure": {"cell": {"a": 4.94, "c": 25.901}, "sites": [["Rb", "2a", 0, 0, 0], ["Rb", "4e", 0, 0, 0.1823], ["Cr", "4e", 0, 0, 0.4036], ["Cl", "2b", 0, 0, 0.5], ["Cl", "4e", 0, 0, 0.3074], ["Cl", "8g", 0, 0.5, 0.0942]], "relaxed_in": "r²SCAN+U+rVV10 (U = 1 eV on Cr)", "starting_structure": "a calculated one from the Alexandria database"}, "ground_state": {"method": "r²SCAN+U+rVV10", "program": "our DFT code", "energy_above_hull_meV_per_atom": 9, "magnetic_order": "ferromagnetic", "kind_of_order_is_decided_in_this_method": false}, "notes_on_the_results": {"notes": ["The remaining notes are on the crystal's structure and ground state.", "The magnetic order is undecided, since the lowest states are too close to rank with confidence.", "The Cr ions lie on a symmetry axis and, by a rough count from the net moment, may have their d level partly filled, and no run started from a Jahn–Teller distortion that alternates from ion to ion. So r²SCAN+U+rVV10 could have missed a gap that needs such a distortion, or an order of the orbitals or charges.", "The crystal comes out as a metal with its U, which suits insulators: a U favours moments, and an order of charges or orbitals that would open a gap can be missed."]}, "run_times": {"this_property": ["Our DFT code, r²SCAN+U+rVV10 single point with Bader charges (12 atoms, 288 k-points, spin-polarised): 34 s on 16 vCPUs (Intel Xeon)."]}}